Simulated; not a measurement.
{"formula": "Cs2AgBiI6", "space_group": "Fm-3m", "property": "band gap", "method": {"name": "HSE06, without phonons or spin–orbit coupling, but for the values that name the coupling", "program": "dft", "known_error": "In our tests on 56 compounds of Tl, Pb or Bi, HSE06 without spin–orbit coupling missed the measured gap by 0.5 eV on average, and was usually too wide."}, "notes": ["The change that spin–orbit coupling makes to the gap is from HSE06 made self-consistent with it.", "In our tests on 16 gaps under 4 eV, HSE06 with the coupling was 0.2 eV narrower than measured on average, and it can be 1 eV narrower in an ionic crystal."], "values": {"band_gap_eV": 1.38, "gap_type": "indirect", "valence_top_at": "X", "conduction_bottom_at": "L", "least_direct_gap_eV": 2.39, "least_direct_gap_at": "L", "band_gap_with_spin_orbit_eV": 1.1, "least_direct_gap_with_spin_orbit_eV": 1.74}, "structure": {"cell": {"a": 12.014}, "sites": [["Cs", "8c", 0.25, 0.25, 0.25], ["Ag", "4a", 0, 0, 0], ["Bi", "4b", 0.5, 0.5, 0.5], ["I", "24e", 0.2459, 0, 0]], "relaxed_in": "r²SCAN+rVV10", "starting_structure": "a calculated one from the Materials Project"}, "ground_state": {"method": "r²SCAN+rVV10", "program": "dft", "energy_above_hull_meV_per_atom": 14, "band_gap_eV": 1.03, "band_gap_with_spin_orbit_eV": 0.81, "magnetic_order": "none"}, "run_times": {"this_property": ["HSE06 single point, 2 runs (10 atoms): 5 s (2×2×2 k-mesh) and 20 s (4×4×4 k-mesh) on 16 vCPUs.", "HSE06+SOC single point (10 atoms, 2×2×2 k-mesh): 27 s on 16 vCPUs (AMD EPYC).", "Together these used 14 vCPU-minutes."]}}